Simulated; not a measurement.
{"kind": "a ferroelectric domain wall's energy and its barrier to moving", "material": "HfO₂", "phase": "the polar orthorhombic phase (Pca2₁), with its long axis a, its polar and spacer layers of oxygen stacked along b, and its polar axis c. Its non-polar parent is taken as the cubic fluorite", "condition": "a bulk crystal strained across its polar axis, by −3% in both directions, with c relaxed, as in a film", "wall": "180° wall on (100), with the tetragonal pattern kept and the polar layers in register", "domains": "B is A under the operation (−a,b,−c) about a cation's site of the cubic fluorite. The tetragonal pattern is the oxygen columns' alternating shift along a.", "route": "As the wall moves, each oxygen stays within its own tetrahedron of cations.", "method": "Plane-wave PAW DFT at 0 K, with no applied field and no zero-point energy, in our DFT code, whose builds are named with the runs below. The main method is r²SCAN+rVV10, on whose forces the structures were relaxed. The periodic cell has 120 sites and two walls, and is 51 Å long. Its first two vectors are the single domain's, and its third was free, under that domain's own stress, so that the energies are enthalpies. The two domains were joined at a plane and relaxed, from 1 start. The learned potential PET-MAD then relaxed 15 shaken or shifted copies of one wall, and found no other low form that passed our tests. The step is a climbing elastic band of 7 images, on which one wall moves by 2.54 Å to its next like place, everywhere at once. PET-MAD relaxed 6 starting paths, and DFT 2 of them, with steps that the potential proposed. For those starts and steps, a rough term for long-range electric fields was added to the potential. All that was done again in r²SCAN and PBEsol, each from its own relaxed crystal. The values in LDA and HSE06 are single points on the main method's structures, stretched to each one's own lattice, which tend to agree better than separate relaxations would. Our DFT code's energies are on a 4×4×1 k-mesh through Γ, where the relaxations had it shifted, at a cutoff of 540 eV (510 in HSE06). Its search for lower electronic states was on for each of those points, which were closed shells, without spin. A real wall moves far more easily, by small nuclei and with the help of heat.", "numerical_checks": "In a few early wurtzites and PbTiO₃, VASP's wall energies and barriers on the same structures lay within 3% of these. In 19 walls a search three times as wide changed no energy by over 0.1%, and lowered no barrier by over 3.4 mJ/m² (7%). In short cells of 17 wurtzites and PbTiO₃ the RPA's wall energies lay 3 to 14% over r²SCAN's, and its barriers within 9%. In AgI, CuI and CuBr its energies were 25 to 290% higher, and its barriers up to 41%. In nine fluorites its energies lay within 3%, but for the Pbca wall's, which were about 10 mJ/m² (35 to 71%) lower, and its barriers were up to 54% higher. In longer cells GaN's values moved by under 1%, and the energy and barrier of PbTiO₃'s 90° wall by 1.5 and 11%.", "series": ["The 180° wall on (100), with the tetragonal pattern kept and the polar layers in register, moving so that each oxygen stays within its own tetrahedron of cations, in bulk HfO₂ that is strained across its polar axis, changing the biaxial strain"], "lab_check": "No measured wall energy, barrier or binding energy was found for HfO₂ or ZrO₂, so these values are unchecked. Of the first twelve 180° walls calculated in Hf₀.₅Zr₀.₅O₂, the main method's lowest is the one that is locally Pbca, which is the one that has been imaged (PMC8814215). That is a weak test, since earlier calculations agree. A preprint's line scans find more La at two of HfO₂'s walls than in the domains (arXiv:2603.15041), and our mark, set beforehand, was that La paired with a vacancy binds by over 0.05 eV at more than half of the walls. It does so at four of the six that were calculated, one of them by only 0.07 eV, and the other two give no binding, since the vacancy hops. That too is weak, as it tests only a sign, and our rule for telling a hop was settled after those runs.", "wall_energy_mJ_per_m2": {"r²SCAN+rVV10": 349.5, "r²SCAN": 325.7, "PBEsol": 303.6, "LDA": 319.8, "HSE06": 292.4}, "barrier_to_one_step_mJ_per_m2": {"r²SCAN+rVV10": 70.9, "r²SCAN": 74.5, "PBEsol": 78.3, "LDA": 77.2, "HSE06": 75.2}, "agreement": "The methods agree on the sign of the wall's energy, and span 16% of the largest value. The methods agree on the sign of the barrier, and span 9% of the largest value.", "frame": "The wall lies in the xy plane, with the domain A above it and B below, and a step moves it upwards, so that B grows. From the non-polar parent, A's cations are shifted against its anions towards +x, and B's towards −x, and at a 90° wall both towards +z as well. A row is a line of atoms along x.", "in_r²SCAN+rVV10": {"single_domain": {"lattice_Å": {"a": 5.074, "b": 4.867, "c": 5.148}, "tensile_stress_GPa": {"a": -17.2, "b": -15.8, "c": 0.0}, "change_of_polarisation_as_the_wall_passes_by_Berry_phases_µC_per_cm2": 126.9}, "expansion_across_the_wall_pm": 0, "offset_of_A's_cation_lattice_from_B's_along_x_and_y_pm": [29, 29], "rows_across_the_wall": {"columns": "element, height above the wall (Å), shift along x (Å) from the middle of its four cations in the cubic parent", "rows": ["O -7.6 0.607", "O -7.6 0.002", "O -5.1 0.593", "O -5.1 0.006", "O -2.5 0.511", "O -2.5 0.000", "O 0.0 0.001", "O 0.0 0.000", "O 2.5 -0.510", "O 2.5 0.000", "O 5.1 -0.593", "O 5.1 -0.006", "O 7.6 -0.607", "O 7.6 -0.002"]}, "bonds_and_charges": {"about": "An ion's neighbours are the counter-ions within 1.27 times the mean of its three shortest bonds.", "in_a_domain": {"O": {"least_and_most_Bader_charge": [-1.37, -1.35]}, "Hf": {"ions_by_number_of_neighbours": {"7": 4}, "shortest_mean_longest_bond_Å": [2.0, 2.117, 2.186], "least_and_most_Bader_charge": [2.72, 2.72]}}, "within_2.9_Å_of_the_wall": {"O": {"least_and_most_Bader_charge": [-1.38, -1.35]}, "Hf": {"ions_by_number_of_neighbours": {"7": 4}, "shortest_mean_longest_bond_Å": [2.006, 2.111, 2.22], "least_and_most_Bader_charge": [2.72, 2.72]}}, "the_same_at_the_top_of_the_step": {"Hf": {"ions_by_number_of_neighbours": {"6": 1, "7": 4, "8": 1}, "shortest_mean_longest_bond_Å": [1.987, 2.118, 2.232], "least_and_most_Bader_charge": [2.7, 2.74]}, "O": {"least_and_most_Bader_charge": [-1.37, -1.34]}}}, "step": {"wall's_area_in_the_cell_Å2": 25.1, "images'_energies_meV": [0, 12, 50, 95, 111, 96, 50, 12, 0], "share_of_the_step's_dipole_by_formal_charges": [0.0, 0.02, 0.13, 0.31, 0.5, 0.69, 0.87, 0.97, 1.0], "furthest_move": "O, by 0.75 Å", "order": "The cell's 2 moving rows go one after another."}}, "in_r²SCAN": {"lattice_Å": {"a": 5.089, "b": 4.879, "c": 5.161}, "tensile_stress_GPa": {"a": -16.7, "b": -15.6, "c": 0.0}, "change_of_polarisation_as_the_wall_passes_by_Berry_phases_µC_per_cm2": 124.2}, "in_PBEsol": {"lattice_Å": {"a": 5.071, "b": 4.867, "c": 5.149}, "tensile_stress_GPa": {"a": -16.3, "b": -15.0, "c": 0.0}, "change_of_polarisation_as_the_wall_passes_by_Berry_phases_µC_per_cm2": 127.2}, "band_edges": {"about": "On the k-mesh, with the potentials lined up in the middles of the domains.", "r²SCAN+rVV10": {"gap_of_a_single_domain_eV": 4.887, "gap_of_the_cell_with_walls_eV": 4.748, "shifts_of_its_valence_and_conduction_edges_eV": [0.03, -0.1]}, "HSE06": {"gap_of_a_single_domain_eV": 6.036, "gap_of_the_cell_with_walls_eV": 5.918, "shifts_of_its_valence_and_conduction_edges_eV": [0.03, -0.09]}}, "structure_in_r²SCAN+rVV10": {"about": "The atoms within 5.5 Å of the plane where the domains were joined, in Å.", "cell": [[5.148, 0.0, 0.0], [0.0, 4.867, 0.0], [-0.001, 0.0, 50.739]], "atoms": ["O 1.136 3.734 -5.122", "O 3.714 3.730 -5.009", "O 1.719 1.439 -4.476", "Hf -0.156 2.374 -3.968", "Hf 2.411 -0.239 -3.630", "O 1.122 3.285 -2.599", "O 3.708 3.277 -2.447", "O 1.600 0.760 -2.008", "O 4.251 0.727 -3.102", "Hf -0.132 -0.238 -1.412", "Hf 2.388 2.374 -1.103", "O 1.273 3.770 -0.074", "O 3.874 3.530 0.073", "O 1.313 1.360 0.460", "O 3.836 1.074 -0.460", "Hf 0.131 2.671 1.412", "Hf 2.759 0.059 1.102", "O 1.439 4.023 2.446", "O 4.024 4.015 2.598", "O 0.895 1.706 3.102", "O 3.548 1.673 2.008", "Hf 0.153 0.059 3.967", "Hf 2.735 2.672 3.630", "O 1.432 3.570 5.008", "O 4.011 3.566 5.122", "O 3.427 0.994 4.475"]}, "run_times": ["r²SCAN+rVV10 relaxation of the unit cell in our DFT code, with starts or steps proposed by the learned potential PET-MAD, and its Berry phases, 2 runs (12 atoms): 73 to 81 s each on 8 vCPUs (AMD EPYC).", "r²SCAN+rVV10 relaxations and elastic bands of a clean wall in our DFT code, with starts or steps proposed by the learned potential PET-MAD and a rough term for long-range fields (120 atoms): 5,592 s on 16 vCPUs (AMD EPYC).", "r²SCAN+rVV10 single points in our DFT code, with a search for lower electronic states (120 atoms): 1,423 s on 16 vCPUs (AMD EPYC).", "LDA relaxation of the unit cell in our DFT code, with starts or steps proposed by the learned potential PET-MAD, and its Berry phases, 2 runs (12 atoms): 55 to 117 s each on 8 vCPUs (AMD EPYC).", "LDA single points in our DFT code, with a search for lower electronic states (120 atoms): 243 s on 16 vCPUs (AMD EPYC).", "HSE06 relaxation of the unit cell in our DFT code, with starts or steps proposed by the learned potential PET-MAD, 2 runs (12 atoms): 63 to 98 s each on 8 vCPUs (AMD EPYC).", "HSE06 single points in our DFT code, with a search for lower electronic states (120 atoms): 129 s on one H200.", "r²SCAN relaxation of the unit cell in our DFT code, with starts or steps proposed by the learned potential PET-MAD, and its Berry phases, 2 runs (12 atoms): 61 to 109 s each on 8 vCPUs (AMD EPYC).", "r²SCAN relaxations and elastic bands of a clean wall in our DFT code, with starts or steps proposed by the learned potential PET-MAD and a rough term for long-range fields (120 atoms): 5,342 s on 16 vCPUs (AMD EPYC).", "r²SCAN elastic band in our DFT code, repeated with more images, with starts or steps proposed by the learned potential PET-MAD (120 atoms): 2,799 s on 16 vCPUs (Intel Xeon).", "r²SCAN single points in our DFT code, with a search for lower electronic states (120 atoms): 2,362 s on 16 vCPUs (Intel Xeon).", "PBEsol relaxation of the unit cell in our DFT code, with starts or steps proposed by the learned potential PET-MAD, and its Berry phases, 2 runs (12 atoms): 63 to 84 s each on 8 vCPUs (AMD EPYC).", "PBEsol relaxations and elastic bands of a clean wall in our DFT code, with starts or steps proposed by the learned potential PET-MAD and a rough term for long-range fields (120 atoms): 2,778 s on 16 vCPUs (AMD EPYC).", "PBEsol single points in our DFT code, with a search for lower electronic states (120 atoms): 264 s on 16 vCPUs (AMD EPYC)."]}